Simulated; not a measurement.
{"formula": "Sr2MnCu3Ge4", "space_group": "P-4m2", "property": "plasma frequency and Fermi velocity", "method": {"name": "r²SCAN", "program": "The DFT code and BoltzTraP2 26.3.1", "known_error": "In our tests on 28 metals, its plasma frequencies missed the measured ones by 13% in the median and were mostly too high, most of all in the magnets Fe and FeSn, at 1.7 and 2.6 times the measured."}, "notes": ["BoltzTraP2 interpolated the bands from 390 irreducible k-points. The sums over the Fermi surface are at 300 K, without spin–orbit coupling. The plasma frequency is Drude's, unscreened. All electrons are taken to have one mean free path λ, which isn't calculated. Correlations that make electrons heavier are left out.", "These are the figures of the magnetic order that is given, and can change much with that order.", "The remaining notes are on the crystal's structure and ground state.", "r²SCAN can give a metal moments that are too large, or that the real one lacks, and can choose the wrong order."], "values": {"plasma_frequency_eV": 4.44, "rms_fermi_velocity_1e5_m_per_s": 6.74, "resistivity_times_mean_free_path_1e-16_ohm_m2": 17.9, "lowest_plasma_frequency_eV": 1.05, "highest_plasma_frequency_eV": 5.39, "resistivity_times_mean_free_path_along_best_axis_1e-16_ohm_m2": 12.3, "resistivity_times_mean_free_path_along_worst_axis_1e-16_ohm_m2": 248}, "structure": {"cell": {"a": 4.261, "c": 10.403}, "sites": [["Sr", "2g", 0, 0.5, 0.2528], ["Mn", "1a", 0, 0, 0], ["Cu", "1b", 0.5, 0.5, 0], ["Cu", "2g", 0, 0.5, 0.6275], ["Ge", "1c", 0.5, 0.5, 0.5], ["Ge", "1d", 0, 0, 0.5], ["Ge", "2g", 0, 0.5, 0.8696]], "relaxed_in": "r²SCAN", "starting_structure": "a calculated one from the Alexandria database"}, "ground_state": {"method": "r²SCAN", "program": "dft", "energy_above_hull_meV_per_atom": 39, "magnetic_order": "antiferromagnetic"}, "notes_on_the_results": {"notes": ["The plasma frequency is 5.39 eV in the ab plane and 1.05 along c, with a root mean square of 4.44. On their own k-mesh, these sums have 0.31 states per eV and atom at the Fermi level.", "The resistivity times λ is 12.3 × 10⁻¹⁶ Ω m² in the ab plane and 248 along c, with a harmonic mean of 17.9."]}, "run_times": {"this_property": ["r²SCAN single point with band energies, 8 runs (20 atoms, 256 k-points, spin-polarised): from 45 s (bands at 40 k-points) to 5.0 min (bands at 320 k-points) on 16 vCPUs (AMD EPYC), summing to 23 min.", "BoltzTraP2, band interpolation and Boltzmann transport, 4 runs (20 atoms, 18 bands): from 6 s (40 irreducible k-points) to 10 s (390 irreducible k-points) on 4 vCPUs (AMD EPYC), summing to 33 s.", "Together these used 6.2 vCPU-hours."]}}